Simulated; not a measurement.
{"material": "amorphous In₅₆Sn₃₆Ge₈ oxide", "family": "amorphous oxide semiconductors", "design": {"base": "In", "second": "Sn", "second_percent": 36, "third": "Ge", "third_percent": 8, "fourth": null, "fourth_percent": 0}, "nominal_atomic_percent": {"Ge": 2.94, "In": 20.59, "O": 63.24, "Sn": 13.24}, "method": "One cell of this glass, which learned potentials quenched from the melt and DFT then relaxed. One cell's values scatter about the glass's. Springs kept the hot anions from pairing. So fast a quench leaves more disorder than a real glass has, and the composition may really crystallise or unmix. VASP then calculated the cells in r²SCAN+rVV10 at one k-point, without spin. A cell counts as relaxed if no force is over 0.15 eV/Å. A learned potential proposes how the ions follow a strain or a field, and directions in which it slides are pinned. That can leave one cell's modulus a fifth too high. The moduli are Voigt's averages, an upper bound. Neighbours are counted within 1.32 times the cation's usual distance to its three nearest anions, and their means are over the cations. The mean bond length averages each kind of bond's median. The formation energy is from the elements' crystals and molecules, whose runs had their own cutoff and k-meshes, with no correction. The electrons' responses are plain r²SCAN's. ε∞ is from our DFT code, by perturbation theory on a 3×3×3 mesh, with the cells as VASP had relaxed them. The ions' part of κ is VASP's, with Born charges from a finite field at one k-point. The spectrum is VASP's, of independent electrons on a 3×3×3 mesh, with the empty bands raised by HSE06's shift. Tauc's line is fitted where α is 30,000 to 200,000 per cm, and no gap is given where it ends well below the cells' lowest transitions. The index is at 633 nm, from our DFT code's ε∞, with that spectrum's dispersion.", "check_against_measurements": {"summary": "Against measurements on dense films and bulk glasses of oxides and oxynitrides, this method's mean error, and its root-mean-square error in a change, were: density 1% low and 5% (45 cases); Young's modulus 18% low and 21% (29 cases); index 1% high and 3% (34 cases); dielectric constant κ 3% low and 37% (76 cases); Tauc gap 13% low and 23% (31 cases, and 1 with no value). Over amorphous materials of all sorts, they were 1% high and 2% for 50 bond lengths, and 1% high and 13% for 53 coordination numbers. No formation energy or thermal conductivity was compared. Those cases had ε∞ from VASP's finite field at one k-point, so the index and κ with our DFT code's ε∞ haven't been compared with measurements.", "properties": {"density": {"bar": "met", "least_change_taken_as_resolved": "12%"}, "Young's modulus": {"bar": "missed, with an error in a change of 21% (23% among films), against a bar of 11% and 64% for predicting no change", "least_change_taken_as_resolved": "26%"}, "refractive index": {"bar": "missed, with an error in a change of 4.1% among films, against a bar of 3.5% and 19% for predicting no change", "least_change_taken_as_resolved": "7%"}, "dielectric constant κ": {"bar": "missed, with an error in a change of 37% (45% among films), against a bar of 15% and 90% for predicting no change", "least_change_taken_as_resolved": "57%"}, "mean bond length": {"bar": "missed, with an error in a change of 2.7% among films, against a bar of 2% and 22% for predicting no change", "least_change_taken_as_resolved": "4%"}, "mean coordination number": {"bar": "missed, with an error in a change of 13% (15% among films), against a bar of 10% and 69% for predicting no change", "least_change_taken_as_resolved": "17%"}}}, "atoms_in_the_cell": {"Ge": 3, "In": 20, "O": 62, "Sn": 13}, "density_g_per_cm3": 6.718, "youngs_modulus_gpa": 111.822, "mean_coordination": 5.861, "mean_bond_length_angstrom": 2.109, "formation_energy_ev_per_atom": -1.787, "static_dielectric_constant": 16.585, "refractive_index": 2.149, "bulk_modulus_gpa": 118.181, "shear_modulus_gpa": 41.653, "electronic_dielectric_constant": 4.37, "hse06_gap_between_levels_at_gamma_ev": 2.147, "failures": [], "structure_from_the_learned_potential": {"cubic_cell_side_angstrom": 10.789, "positions_angstrom": {"Ge": [[0.044, 10.31, 0.134], [5.357, 4.218, 8.305], [1.04, 7.815, 9.798]], "In": [[3.989, 7.001, 0.143], [9.795, 1.93, 5.794], [6.718, 4.262, 0.461], [8.317, 10.16, 8.86], [10.005, 5.508, 8.682], [1.425, 0.062, 7.774], [6.614, 6.374, 3.033], [7.042, 7.132, 8.665], [3.85, 7.488, 7.597], [6.225, 2.026, 3.927], [8.119, 4.577, 6.057], [9.225, 4.426, 2.999], [4.228, 4.089, 5.544], [6.54, 1.498, 7.214], [6.869, 8.603, 5.867], [8.221, 1.491, 1.426], [8.737, 7.358, 0.633], [2.965, 9.986, 1.625], [3.879, 7.262, 4.556], [1.385, 9.774, 4.647]], "O": [[0.401, 6.992, 5.216], [6.151, 10.494, 6.061], [7.985, 5.599, 1.588], [5.821, 5.358, 9.52], [1.321, 0.544, 0.789], [2.642, 7.194, 9.223], [8.771, 8.729, 4.99], [2.329, 3.489, 9.946], [3.095, 6.157, 6.122], [4.37, 3.052, 3.642], [8.826, 6.301, 6.98], [0.191, 8.753, 3.09], [6.336, 0.025, 8.797], [8.373, 6.109, 9.828], [7.997, 5.529, 4.268], [7.484, 8.727, 10.223], [10.251, 3.936, 4.964], [7.923, 8.441, 2.314], [5.853, 8.175, 3.989], [1.247, 9.705, 9.528], [5.502, 2.572, 8.919], [9.992, 2.685, 2.068], [7.75, 2.464, 5.418], [4.888, 5.526, 3.996], [6.101, 4.296, 6.723], [3.99, 0.227, 10.778], [2.896, 1.497, 8.408], [1.914, 3.211, 1.953], [6.616, 0.11, 1.023], [2.056, 8.148, 0.822], [4.923, 0.172, 3.544], [4.975, 1.958, 5.871], [0.293, 1.942, 7.616], [10.488, 3.719, 10.051], [2.692, 8.446, 3.367], [4.731, 3.254, 0.761], [2.214, 5.631, 3.695], [0.26, 9.665, 6.438], [7.257, 3.088, 2.423], [5.042, 8.123, 9.423], [10.755, 5.654, 2.032], [8.581, 1.111, 7.606], [7.907, 2.604, 10.462], [9.793, 0.478, 9.834], [2.216, 0.354, 3.203], [7.664, 0.227, 3.421], [8.819, 3.82, 7.869], [10.48, 0.641, 4.197], [9.738, 10.761, 1.602], [2.376, 0.409, 5.912], [5.849, 7.157, 6.949], [3.715, 4.346, 7.791], [0.481, 6.175, 10.35], [10.786, 7.584, 8.334], [8.248, 8.675, 7.523], [4.851, 8.857, 1.312], [0.829, 4.876, 7.499], [10.373, 8.583, 0.118], [5.269, 5.802, 1.418], [2.675, 5.627, 1.155], [3.719, 8.907, 5.983], [2.215, 3.446, 5.783]], "Sn": [[1.964, 3.272, 7.869], [4.267, 0.062, 5.481], [3.822, 4.398, 2.317], [0.791, 1.578, 2.528], [1.053, 4.469, 0.53], [9.391, 2.39, 9.073], [1.189, 5.192, 5.496], [6.246, 9.706, 2.633], [3.842, 2.115, 10.141], [5.654, 9.838, 10.363], [9.264, 9.744, 3.342], [1.315, 7.09, 2.539], [9.961, 7.931, 6.513]]}}, "structure_relaxed_by_dft": {"cubic_cell_side_angstrom": 10.767, "positions_angstrom": {"Ge": [[0.054, 10.293, 0.148], [5.331, 4.237, 8.284], [1.043, 7.799, 9.796]], "In": [[4.007, 6.964, 0.11], [9.772, 1.911, 5.775], [6.719, 4.266, 0.445], [8.309, 10.141, 8.857], [9.973, 5.496, 8.672], [1.419, 0.065, 7.763], [6.616, 6.369, 3.025], [7.013, 7.124, 8.626], [3.813, 7.501, 7.564], [6.229, 2.02, 3.91], [8.104, 4.57, 6.037], [9.209, 4.397, 2.989], [4.215, 4.072, 5.524], [6.524, 1.498, 7.203], [6.857, 8.605, 5.843], [8.222, 1.488, 1.41], [8.722, 7.328, 0.622], [2.977, 9.959, 1.637], [3.883, 7.236, 4.541], [1.419, 9.697, 4.669]], "O": [[0.397, 6.987, 5.218], [6.073, 10.461, 6.098], [7.99, 5.58, 1.583], [5.747, 5.394, 9.51], [1.329, 0.552, 0.824], [2.633, 7.156, 9.195], [8.762, 8.713, 4.981], [2.318, 3.471, 9.928], [3.078, 6.147, 6.105], [4.366, 3.022, 3.623], [8.783, 6.3, 6.971], [0.212, 8.726, 3.083], [6.342, 0.073, 8.818], [8.318, 6.071, 9.8], [7.998, 5.527, 4.256], [7.464, 8.703, 10.207], [10.229, 3.916, 4.95], [7.911, 8.413, 2.313], [5.835, 8.158, 3.984], [1.246, 9.697, 9.517], [5.504, 2.591, 8.902], [10.002, 2.665, 2.058], [7.73, 2.461, 5.406], [4.894, 5.497, 3.983], [6.088, 4.315, 6.71], [3.983, 0.228, 0.001], [2.915, 1.483, 8.382], [1.936, 3.202, 1.959], [6.612, 0.116, 1.03], [2.054, 8.132, 0.798], [4.913, 0.167, 3.531], [4.957, 1.972, 5.865], [0.287, 1.94, 7.614], [10.465, 3.7, 10.031], [2.712, 8.408, 3.326], [4.738, 3.255, 0.746], [2.211, 5.617, 3.682], [0.259, 9.641, 6.438], [7.265, 3.088, 2.415], [5.014, 8.143, 9.373], [10.746, 5.616, 2.038], [8.572, 1.096, 7.577], [7.893, 2.61, 10.436], [9.777, 0.493, 9.831], [2.24, 0.334, 3.234], [7.648, 0.211, 3.445], [8.78, 3.816, 7.856], [10.462, 0.632, 4.191], [9.702, 10.716, 1.592], [2.336, 0.451, 5.902], [5.802, 7.165, 6.911], [3.69, 4.333, 7.761], [0.464, 6.155, 10.344], [10.758, 7.568, 8.328], [8.213, 8.672, 7.508], [4.857, 8.824, 1.303], [0.808, 4.858, 7.48], [10.348, 8.561, 0.12], [5.277, 5.799, 1.414], [2.68, 5.613, 1.14], [3.611, 8.915, 5.938], [2.201, 3.424, 5.757]], "Sn": [[1.952, 3.256, 7.847], [4.22, 0.102, 5.453], [3.83, 4.382, 2.304], [0.83, 1.58, 2.568], [1.049, 4.446, 0.535], [9.37, 2.383, 9.044], [1.184, 5.182, 5.48], [6.241, 9.682, 2.629], [3.844, 2.11, 10.114], [5.646, 9.823, 10.349], [9.263, 9.719, 3.335], [1.326, 7.068, 2.504], [9.932, 7.919, 6.513]]}}, "run_times": ["r²SCAN response to a field in our DFT code, 4 runs (98 atoms): 26 to 34 s each on one H100."]}